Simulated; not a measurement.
{"formula": "Ti2Rh5Ge", "space_group": "Pbam", "property": "relaxed structure and formation energy", "method": {"name": "r²SCAN", "program": "dft", "known_error": "On alloys and other crystals with few anions or none in our tests, it missed measured formation enthalpies by 0.05 eV per atom and volumes by 1.5% on average. Its competing phases and elements may have used any of our builds. Put on one zero, their energies agreed within 0.13 meV per atom in nine of ten, but about one magnetic run in fifty ended in another state."}, "notes": ["A learned potential took the relaxation's first steps, and DFT finished it. No distortion of lower symmetry was looked for, except any that an order of spins or orbitals brings, so the crystal may be unstable against one.", "The hull is built from a list of measured and predicted phases of these elements, in the same method. Most of those were relaxed by a learned potential and then loosely by DFT, which in a few left the potential's cell as it was.", "In our tests the cohesive energies of 22 transition metals missed by 0.4 eV per atom on average, and a compound carries its elements' errors in proportion.", "The states at the Fermi level are averaged over about 0.1 eV.", "A label such as Rh1 counts that element's sites, in the structure's order.", "The formation energy is relative to ω-Ti (lower in r²SCAN than its usual form), fcc Rh and diamond Ge.", "Our list of phases has no other structure of this formula, so none was compared."], "values": {"formation_energy_eV_per_atom": -0.847, "energy_above_hull_meV_per_atom": 0, "cohesive_energy_eV_per_atom": 5.9, "band_gap_eV": 0.0, "states_at_fermi_level_per_eV_per_atom": 0.42, "unenhanced_sommerfeld_coefficient_mJ_per_K2_per_mol_of_atoms": 1.0, "density_g_per_cm3": 10.15, "volume_Å3_per_atom": 13.96, "magnetic_order": "none", "dimensions_of_bonding": 3, "is_polar": false, "nearest_neighbours_Å": {"Rh–Ge": 2.51, "Ti–Rh": 2.63}, "neighbours": {"Ti": "10 Rh at 2.63 to 2.78 Å and 2 Ge at 3.01 Å [cuboctahedron]", "Rh1": "4 Ti at 2.65 Å, 2 Ge at 2.69 Å and 6 Rh (2 at 2.73 and 4 at 2.82 Å) [cuboctahedron]", "Rh2": "2 Ge at 2.51 Å, 4 Ti at 2.63 to 2.78 Å and 7 Rh at 2.80 to 3.11 Å", "Rh3": "1 Ge at 2.60 Å, 4 Ti (2 at 2.63 and 2 at 2.67 Å) and 7 Rh at 2.69 to 2.81 Å [cuboctahedron]", "Ge": "8 Rh (4 at 2.51, 2 at 2.60 and 2 at 2.69 Å) and 4 Ti at 3.01 Å [distorted cuboctahedron]"}, "shortest_distances_of_other_pairs_Å": {"Ti–Ti": 3.54, "Ge–Ge": 3.94}, "lowest_mixture_of_other_formulas": [{"formula": "TiRh3", "space_group": "Pm-3m", "share_of_atoms": 0.5, "formation_energy_eV_per_atom": -0.671, "structure_is_from": "the Materials Project"}, {"formula": "Rh2TiGe", "space_group": "I4/mmm", "share_of_atoms": 0.5, "formation_energy_eV_per_atom": -0.831, "structure_is_from": "OQMD"}], "energy_above_that_mixture_meV_per_atom": -96}, "structure": {"cell": {"a": 5.376, "b": 10.552, "c": 3.938}, "sites": [["Ti", "4g", 0.1787, 0.1408, 0], ["Rh", "2b", 0, 0, 0.5], ["Rh", "4g", 0.193, 0.3906, 0], ["Rh", "4h", 0.0685, 0.7439, 0.5], ["Ge", "2d", 0, 0.5, 0.5]], "relaxed_in": "r²SCAN", "before_relaxation": {"source": "a calculated one from the Alexandria database", "space_group": "Pbam", "cell": {"a": 5.427, "b": 10.652, "c": 3.964}, "sites": [["Ti", "4g", 0.179, 0.1409, 0], ["Rh", "2b", 0, 0, 0.5], ["Rh", "4g", 0.1943, 0.3902, 0], ["Rh", "4h", 0.0675, 0.744, 0.5], ["Ge", "2d", 0, 0.5, 0.5]]}}, "notes_on_the_results": {"notes": ["The relaxed crystal is itself among the listed phases, one from Alexandria.", "No lower state came from starting with parallel spins."]}, "run_times": {"relaxation_and_ground_state": ["The learned potential PET-MAD, first guess at the structure, which DFT may not use (16 atoms): 12 s on 4 vCPUs (AMD EPYC).", "r²SCAN single point, 2 runs (16 atoms): 19 s (140 k-points, light settings) and 26 s (48 k-points, spin-polarised) on 4 vCPUs (AMD EPYC).", "r²SCAN single point, 3 runs (16 atoms): from 11 s (140 k-points, spin-polarised, light settings) to 16 s (420 k-points) on 16 vCPUs (AMD EPYC), summing to 39 s.", "r²SCAN relaxation (16 atoms, 180 k-points, 6 steps): 15 s on 16 vCPUs (AMD EPYC).", "r²SCAN single point with band energies (16 atoms, 192 k-points, bands at 202 k-points): 20 s on 16 vCPUs (AMD EPYC).", "Together these used 24 vCPU-minutes."]}}